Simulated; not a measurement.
{"formula": "YScMgIn", "space_group": "F-43m", "property": "magnetic ground state among collinear orders", "method": {"name": "r²SCAN", "program": "dft", "known_error": "On metals with no moment on V to Ni or in an f shell in our tests, it told rightly whether a magnet has a net moment or is an antiferromagnet in 4 of 7, gave moments to 7 of 18 that have no magnetic order, and made weak magnets' moments several times too large. Its competing phases and elements may have used any of our builds. Put on one zero, their energies agreed within 0.13 meV per atom in nine of ten, but about one magnetic run in fifty ended in another state."}, "notes": ["The moments are spins alone, and a site's is that within a sphere whose radius is about 0.4 of its atom's shortest bond."], "caution": "Some of these results are doubtful; see the notes after them.", "structure": {"cell": {"a": 7.315}, "sites": [["Y", "4a", 0, 0, 0], ["Sc", "4b", 0.5, 0.5, 0.5], ["Mg", "4c", 0.25, 0.25, 0.25], ["In", "4d", 0.75, 0.75, 0.75]], "relaxed_in": "r²SCAN", "starting_structure": "a calculated one from the Alexandria database"}, "values": {"magnetic_order": "antiferromagnetic", "kind_of_order_is_decided_in_this_method": false, "net_moment_μB_per_formula_unit": 0.0, "site_moments_μB": {"Y": [0.1, -0.1], "Sc": [0.24, -0.24]}, "list_of_orders": [{"order": "the ground state's order (spins opposed in 2/3 of the Sc–Sc pairs at 5.17 Å)", "energy_meV_per_magnetic_atom": -5.2}, {"order": "parallel spins (0.1 μB on Sc)", "energy_meV_per_magnetic_atom": -4.4}, {"order": "spins opposed in half of the Sc–Sc pairs at 5.17 Å", "energy_meV_per_magnetic_atom": -3.8}, {"order": "no moments", "energy_meV_per_magnetic_atom": 0}]}, "ground_state": {"method": "r²SCAN", "program": "dft", "energy_above_hull_meV_per_atom": 33}, "notes_on_the_results": {"notes": ["By their coarse meshes of k-points, the list's energies can be several meV off.", "The magnetic order is undecided, since the lowest states are too close to rank with confidence. One of them has a net moment of 0.3 μB per formula unit, and the values are for another. Spins are opposed in 2/3 of the Sc–Sc pairs at 5.17 Å and in none at 7.31 Å. The spins form alternating (100) layers, 3.7 Å apart. DFT often gives a metal weak moments that the real one lacks, so this one's may not be real.", "This is the lowest state found from seven collinear starts. The list's distances and energies, per Sc, are from rougher runs with fewer k-points, on the structure relaxed from parallel spins. With the two compared states relaxed and with the full k-points, this state lies 7.6 meV per Sc below the state without moments.", "In its magnetic order, a distortion strains the crystal by up to 1.0%, which is averaged out in the structure that is given."]}}